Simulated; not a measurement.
{"formula": "CuCd2(AsO4)2", "space_group": "P-1", "property": "band gap", "method": {"name": "HSE06, without phonons or spin–orbit coupling", "program": "dft", "known_error": "In our tests on nine magnetic oxides of copper, HSE06's gap was always wider than the measured one, by 1.4 eV on average."}, "notes": ["Whether the gap is direct is judged in the zone of the magnetic cell, which is twice as large as the crystal's primitive cell and folds its bands.", "Excitations within a partly filled d shell can absorb light far below this gap.", "The remaining notes are on the crystal's structure and ground state.", "r²SCAN can choose the wrong magnetic order, or give one to a crystal that really has none."], "structure": {"cell": {"a": 4.937, "b": 5.744, "c": 6.994, "alpha": 72.07, "beta": 85.63, "gamma": 70.07}, "sites": [["Cu", "1a", 0, 0, 0], ["Cd", "2i", 0.2832, 0.2694, 0.3125], ["As", "2i", 0.3779, 0.3197, 0.7856], ["O", "2i", 0.197, 0.6309, 0.6659], ["O", "2i", 0.2293, 0.2079, 0.0087], ["O", "2i", 0.2876, 0.6841, 0.1625], ["O", "2i", 0.3816, 0.1262, 0.6454]], "relaxed_in": "r²SCAN", "starting_structure": "a calculated one from the Open Quantum Materials Database"}, "values": {"band_gap_eV": 3.63, "gap_type": "indirect", "least_direct_gap_eV": 3.8, "sizes_of_the_largest_moments_within_atomic_spheres_μB": {"Cu": 0.76}}, "ground_state": {"method": "r²SCAN", "program": "dft", "energy_above_hull_meV_per_atom": 0, "band_gap_eV": 1.89, "magnetic_order": "antiferromagnetic"}, "run_times": {"this_property": ["HSE06 single point with band energies (26 atoms, 24 k-points, bands at 5 k-points, spin-polarised): 85 s on 16 vCPUs (Intel Xeon)."]}}